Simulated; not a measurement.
{"formula": "SrCaAsBr", "space_group": "R3m", "property": "relaxed structure and formation energy", "method": {"name": "r²SCAN+rVV10", "program": "dft"}, "notes": ["A learned potential took the relaxation's first steps, and DFT finished it. No distortion of lower symmetry was looked for, except any that an order of spins or orbitals brings, so the crystal may be unstable against one.", "The hull is built from a list of measured and predicted phases of these elements, in the same method. Most of those were relaxed by a learned potential and then loosely by DFT, which in a few left the potential's cell as it was.", "Our list of phases has no other structure of this formula, so none was compared.", "The gap in r²SCAN+rVV10 is typically 20 to 30% too narrow, by our tests."], "values": {"formation_energy_eV_per_atom": -1.819, "energy_above_hull_meV_per_atom": 12, "cohesive_energy_eV_per_atom": 3.99, "band_gap_eV": 1.69, "gap_is_direct": false, "least_direct_gap_eV": 1.89, "density_g_per_cm3": 3.89, "volume_Å3_per_atom": 30.17, "magnetic_order": "none", "dimensions_of_bonding": 3, "is_polar": true, "nearest_neighbours_Å": {"Ca–As": 2.9, "Sr–As": 3.03, "Ca–Br": 3.26}, "neighbours": {"Sr": "3 As at 3.03 Å and 3 Br at 3.29 Å [SrAs₃Br₃ octahedron, angles 84 to 93°]", "Ca": "3 As at 2.90 Å and 3 Br at 3.26 Å [CaAs₃Br₃ octahedron, angles 85 to 99°]", "As": "3 Ca at 2.90 Å and 3 Sr at 3.03 Å", "Br": "3 Ca at 3.26 Å and 3 Sr at 3.29 Å"}, "shortest_distances_of_other_pairs_Å": {"Sr–Ca": 3.96}, "lowest_mixture_of_other_formulas": [{"formula": "Ca2AsBr", "space_group": "C2/c", "share_of_atoms": 0.5, "formation_energy_eV_per_atom": -1.813, "structure_is_by_analogy": true}, {"formula": "Sr2AsBr", "space_group": "R-3m", "share_of_atoms": 0.5, "formation_energy_eV_per_atom": -1.848, "structure_is_from": "Alexandria"}], "energy_above_that_mixture_meV_per_atom": 12}, "structure": {"cell": {"a": 4.411, "c": 21.48}, "sites": [["Sr", "3a", 0, 0, 0], ["Ca", "3a", 0, 0, 0.4747], ["As", "3a", 0, 0, 0.7433], ["Br", "3a", 0, 0, 0.2361]], "relaxed_in": "r²SCAN+rVV10", "before_relaxation": {"source": "a calculated one from the Alexandria database", "space_group": "R3m", "cell": {"a": 4.454, "c": 21.933}, "sites": [["Sr", "3a", 0, 0, 0], ["Ca", "3a", 0, 0, 0.4727], ["As", "3a", 0, 0, 0.7424], ["Br", "3a", 0, 0, 0.2356]]}}, "notes_on_the_results": {"notes": ["Through its 3 As and 3 Br, Sr shares edges with 6 Sr and 6 Ca, and corners with 6 Ca. Through its 3 As and 3 Br, Ca shares edges with 6 Sr and 6 Ca, and corners with 6 Sr.", "The formation energy is relative to fcc Sr (ferromagnetic in r²SCAN+rVV10, unlike the real metal; the moments lower that metal by about 8 meV per Sr atom), fcc Ca, grey As and solid Br₂.", "No moments survive from a start with parallel spins.", "The band gap is indirect, from Γ to the zone-boundary point k = (0, 0.5, 1). The least direct gap lies at Γ. Here k is in the reciprocal axes of the conventional cell."], "on_the_method": {"known_error": "On compounds with a large volume per atom in our tests, it missed measured formation enthalpies by 0.06 eV per atom and volumes by 1.7% on average. Its competing phases and elements may have used any of our builds. Put on one zero, their energies agreed within 0.13 meV per atom in nine of ten, but about one magnetic run in fifty ended in another state."}}, "run_times": {"relaxation_and_ground_state": ["The learned potential PET-MAD, first guess at the structure, which DFT may not use (4 atoms): 11 s on 4 vCPUs (Intel Xeon).", "r²SCAN+rVV10 single point, 2 runs (4 atoms): 10 s (338 k-points) and 11 s (108 k-points, spin-polarised) on 4 vCPUs (Intel Xeon).", "r²SCAN+rVV10 relaxation (4 atoms, 108 k-points, 6 steps): 11 s on 4 vCPUs (Intel Xeon).", "r²SCAN+rVV10 single point with band energies, 2 runs (4 atoms, 108 k-points): 6 s (bands at 8 k-points) and 12 s (bands at 69 k-points) on 4 vCPUs (Intel Xeon).", "Together these used 4.1 vCPU-minutes."]}}